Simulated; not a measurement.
{"formula": "Pt2SnBi3", "space_group": "Pm", "property": "optical response and colour of a metal", "method": {"name": "r²SCAN+rVV10", "program": "dft", "known_error": "In our tests on 21 metals, its reflectance near 633 nm missed the measured one by 4 percentage points in the median, but by 19 to 28 in copper, TiN and AuAl₂, and in an earlier test by 38 in VN."}, "notes": ["The spectrum is that of independent particles, without local fields or spin–orbit coupling. The free electrons' damping isn't calculated, but taken as 0.1 eV. The transitions between bands are smeared by 0.1 eV, and their lifetimes, which would smooth peaks and dips, are left out.", "A reflectance is a flat surface's at normal incidence, and the colour is that of its mirror reflection in daylight. They and ε are means over polarisations. The film is free-standing and has that mean ε, and the sunlight is AM1.5G. The sphere is far smaller than the wavelength, and a value for a range is a mean over photon energy.", "The lowest plasmon is taken as the first energy at which ε₁ rises through zero with an ε₂ under 2, or under 5 if that zero is sharp. The strongest peak of energy loss can lie far higher. Over 8 eV ε₁ often grazes zero, so the plasmon can be many eV wide, and another zero could have counted. Its energy hasn't been tested against measurement."], "values": {"unscreened_plasma_energy_of_free_electrons_eV": 4.38, "least_unscreened_plasma_energy_over_polarisations_eV": 3.33, "polarisation_of_plasmon_and_onset": "in the direction in which the crystal conducts best", "lowest_plasmon_eV": 15.63, "interband_onset_eV": null, "reflectance_percent": {"450 nm": 63, "550 nm": 61, "633 nm": 59, "650 nm": 60}, "permittivity_at_633_nm": {"ε1": 1.0, "ε2": 30}, "interband_ε2": {"0.5 eV": 44, "0.75 eV": 35, "1 eV": 33, "1.25 eV": 33, "1.5 eV": 33, "2 eV": 29, "3 eV": 17, "5 eV": 6.8}, "colour_CIELAB": {"L*": 82, "a*": 0, "b*": -2, "C*": 2}, "sunlight_absorbed_by_an_opaque_piece_percent": 38, "daylight_through_a_10_nm_film_percent": 14, "width_of_hyperbolic_range_eV": 0.0, "absorption_of_a_small_sphere_in_water_um2_per_um3": {"400 to 700 nm": 11, "700 to 1350 nm": 4.0}, "mean_interband_ε2_from_800_to_2500_nm": 34}, "structure": {"cell": {"a": 5.571, "b": 4.038, "c": 6.805, "beta": 90.51}, "sites": [["Pt", "1a", 0, 0, 0], ["Pt", "1b", 0.4872, 0.5, 0.4896], ["Sn", "1a", 0.2134, 0, 0.3521], ["Bi", "1a", 0.7946, 0, 0.6247], ["Bi", "1b", 0.2842, 0.5, 0.8536], ["Bi", "1b", 0.7097, 0.5, 0.1335]], "relaxed_in": "r²SCAN+rVV10", "starting_structure": "a calculated one, made by putting other elements into a structure from the Materials Project or the Crystallography Open Database and relaxing it with the learned potential PET-OMat"}, "ground_state": {"method": "r²SCAN+rVV10", "program": "dft", "energy_above_hull_meV_per_atom": 21, "magnetic_order": "none"}, "notes_on_the_results": {"notes": ["The free electrons' plasma energy is 4.38 eV (5.1 along b, 4.6 at 5° from a and 3.3 nearly perpendicular to the ab plane). The plasmon is given for light polarised in the direction in which the crystal conducts best. That polarisation's ε₁ first rises through zero at 0.90 eV, but with an ε₂ of 28 that is too damped to count as a plasmon. The lowest zero that is sharp, or has little loss, is the plasmon at 15.63 eV.", "For light polarised in the direction in which the crystal conducts best, the ε₂ of the transitions between bands is already over 1 at 0.3 eV, the lowest energy that is looked at, so no onset is given. A clear window, in which it stays under 1 just above the plasmon, is looked for only where the plasmon lies under 5 eV.", "At 633 nm, by axis, ε is −3.7 + 28i along b, 2.0 + 27i at 35° from a and 4.7 + 34i at 35° from c. Depending on the polarisation, the reflectance runs from 56 to 61%, a contrast of 5 points.", "The absorption of a small sphere of it in water has no strong, clear peak between 0.5 and 5 eV, but rises to 80 μm² per μm³ by 5 eV. The sphere's plasmon needs ε₁ near −3.5 and a small ε₂.", "From 0.39 eV to 1.19 eV, ε₁ is negative for one polarisation and positive for another, and that is the widest of several such stretches. But to count as hyperbolic it has to be larger in size than ε₂ in both, and no such range is 0.05 eV wide. Within that stretch it comes nearest at 0.68 eV, where ε is −29 + 40i at 7° from a and 19 + 52i nearly perpendicular to the ab plane."]}, "run_times": {"this_property": ["r²SCAN+rVV10 single point with independent-particle optics (6 atoms, 400 k-points, 200-point k-mesh for the optics, 102 bands, k·p interpolation between the k-points): 1.7 min on 4 vCPUs (AMD EPYC)."]}}